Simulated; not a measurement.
{"material": "amorphous Ge₀.₈Ti₀.₂O₂ on Si", "family": "amorphous insulators on silicon, germanium and other cubic channels", "design": {"channel": "Si", "host": "Ge", "guest": "Ti", "share": 0.2, "nitrogen": 0}, "what": "band alignment of amorphous Ge₀.₈Ti₀.₂O₂ and Si(001), as the mean of 10 stacks", "method": "A stack is periodic, with two abrupt interfaces on Si(001), and has no native oxide, interlayer, hydrogen or fixed charge. The insulator has just enough extra anions to take the electrons of the faces' cut bonds. The insulator was melted and quenched between the faces by the learned potential PET-MAD, with every mass set to 25 u, under restraints that keep the channel whole, its back bonds free of anions, the anions apart and the film unpolarised. Then r²SCAN relaxed it for up to about eight steps at one k-point, with the channel's inner planes held, and lined up the two sides by the potentials at their atoms. The insulator's edges are medians over 6 cells of the glass alone, which PET-MAD quenched and r²SCAN relaxed. They are from PBE0 with 1/ε∞ of exact exchange, in one snapshot of PET-MAD's zero-point and 300 K vibrations. The channel's edges are HSE06's at r²SCAN's lattice, with the valence edge raised as spin–orbit coupling raises r²SCAN's. The code is our DFT code, but for the channel's lattice and spin–orbit shift and the glass's ε∞, which are VASP's. The optical permittivity is from r²SCAN in VASP.", "check_against_measurements": {"summary": "This method failed its check, against internal photoemission from one group on 12 channels and photoemission from seven groups on silicon. Between channels, a change in the insulator's conduction edge over the channel's valence edge was 0.68 eV off (root mean square), where 0.5 was allowed and predicting no change gives 0.70. A change of insulator was 0.69 eV off for electrons, against 0.64, and 0.87 for holes, against 0.92. Without silica, both were about twice as far off as predicting no change. Against internal photoemission, the conduction edges of insulators other than silica lay 0.5 eV too low on silicon, on average, and 0.5 eV too high on germanium. Barriers for holes were 0.7 eV too high on average, and Al₂O₃'s and HfO₂'s on silicon 0.9 to 2.3 eV too high. Nine of the alloy channels weren't compared, SiGe among them. The channel's gap, which the barrier for electrons subtracts, is unchecked, as are the density, the permittivity and the bonds.", "properties": {}}, "caveats": ["The potential feels no long-range field, and it sets where the ions near the interface end up, and so the interface's dipole. Melting eight pairs again in r²SCAN moved their mean barriers by up to 0.7 eV, and the standard errors leave that out.", "A stack has a gap if r²SCAN gives it over 0.3 eV at its one k-point. The others are averaged in, and the mean is unsound if they are the majority.", "By our own rule, a cell is partly crystallised if its cations' strongest Bragg peak is over half a perfect crystal's. Glassy ones have 0.15 to 0.4 of it, and some lie between.", "The hybrid's gaps of these glasses can miss those of real films by about 2 eV either way. Silica's is 9.9 eV against a measured 8.9 (Afanas'ev and Stesmans, 2000)."], "percent_of_stacks_with_a_gap": 60.0, "channel_gap_ev": 1.117, "values": {"electron_barrier_ev": 1.458, "hole_barrier_ev": 4.144, "insulator_gap_ev": 6.72, "density_g_cm3": 3.386, "optical_permittivity": 2.764}, "standard_errors_of_sampling": {"electron_barrier_ev": 0.244, "hole_barrier_ev": 0.222, "insulator_gap_ev": 0.148, "density_g_cm3": 0.041, "optical_permittivity": 0.036}, "standard_deviation_between_stacks_ev": 0.685, "with_the_glass_edges_from": {"r2scan": {"electron_barrier_ev": 0.38, "hole_barrier_ev": 2.436}, "hse06": {"electron_barrier_ev": 0.786, "hole_barrier_ev": 3.24}, "dielectric_dependent_pbe0_at_rest": {"electron_barrier_ev": 1.605, "hole_barrier_ev": 4.373}}, "partly_crystallised_but_counted_with_the_rest": {"stacks": "0 of 10", "cells_of_the_glass": "0 of 6"}, "definitions": "The barrier for holes is the channel's valence edge less the insulator's, and that for electrons is the insulator's conduction edge less the channel's. By our own rule, the glass's valence edge passes over one filled level for every 20 anions, which in oxides usually puts it 0.2 to 0.7 eV under the highest, and with nitrogen can put it further. Its conduction edge passes over up to as many empty levels that are spread over fewer than ten atoms.", "run_times": ["r²SCAN and HSE06 on the channel's crystal in our DFT code (8 atoms): 26 s on 16 vCPUs (Intel Xeon).", "melt, quench and vibrations of the glass with PET-MAD, 6 runs (105 atoms): 831 to 1,770 s each on 4 vCPUs (Intel Xeon).", "r²SCAN relaxation of the glass in our DFT code, 6 runs (105 atoms): 227 to 705 s each on 16 vCPUs (Intel Xeon).", "levels of the glass in our DFT code, once with HSE06 and twice with dielectric-dependent PBE0, 6 runs (105 atoms): 500 to 830 s each on 16 vCPUs (AMD EPYC, Intel Xeon).", "melt and quench of the insulator on the channel with PET-MAD, 10 runs (224 atoms): 664 to 1,616 s each on 16 vCPUs (AMD EPYC, Intel Xeon).", "r²SCAN relaxation of the stack in our DFT code, 10 runs (224 atoms): 212 to 462 s each on 16 vCPUs (Intel Xeon)."]}